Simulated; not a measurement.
{"formula": "Mo2Co3Ga", "space_group": "P6_3/mmc", "property": "magnetocrystalline anisotropy and orbital moments", "method": {"name": "r²SCAN with spin–orbit coupling, in the projected form, by second variation, summed by tetrahedra, without the spins' canting", "program": "dft", "known_error": "On 20 ferromagnetic metals in our tests, given their measured structures and orders, it had the measured easy direction for 16 and the anisotropy constant within a factor of two for 10, but another order can reverse its sign. r²SCAN has no unique form for spins that can tilt. On 60 random magnets with small cells, in the DFT code but with smearing, older PAW data and coarser k-meshes, the spin–orbit part in its multicollinear form, which we trust less, differed from the projected form's by a median of 21%, and had the other sign for 6."}, "notes": ["The anisotropy is for 0 K, and includes the dipolar energy. We haven't tested the orbital moments against measurements.", "The remaining notes are on the crystal's structure and ground state.", "r²SCAN puts the magnetic metals Cr, Fe and Co too low in energy beside many of their compounds, so one that has been made can seem unstable, most of all where that element is among its competing phases.", "r²SCAN can give a metal moments that are too large, or that the real one lacks, and can choose the wrong order."], "values": {"anisotropy_constant_MJ_per_m3": -2.38, "anisotropy_energy_meV_per_magnetic_atom": -0.38, "easy_plane_at_right_angles_to": "c", "direction_is_clear_of_the_k_point_error": true, "field_that_turns_it_out_of_the_plane_T": 6.4, "spin_magnetisation_T": 0.93, "orbital_moments_μB": {"spins along c": {"Mo": 0.01, "Co": 0.084, "Ga": 0.001}, "spins along a": {"Mo": 0.0, "Co": 0.091, "Ga": -0.003}}}, "structure": {"cell": {"a": 4.735, "c": 7.92}, "sites": [["Mo", "4f", "1/3", "2/3", 0.0683], ["Co", "6h", 0.8275, 0.655, 0.25], ["Ga", "2a", 0, 0, 0]], "relaxed_in": "r²SCAN", "starting_structure": "a calculated one, made by putting other elements into a structure from the Materials Project or the Crystallography Open Database and relaxing it with the learned potential PET-OMat"}, "ground_state": {"method": "r²SCAN", "program": "dft", "energy_above_hull_meV_per_atom": 80, "magnetic_order": "ferromagnetic"}, "notes_on_the_results": {"notes": ["Spin–orbit coupling is added to the collinear state by second variation. In r²SCAN the spin moments within atomic spheres are Mo 0.31, Co 1.90, Ga −0.04 μB. The magnetic atoms are taken to be those of Co.", "The spins lie in the plane at right angles to c. Along c they cost 0.380 meV per magnetic atom more, so K = −2.38 MJ/m³, to within about 0.13 from the k-points and how they are summed.", "In meV per magnetic atom, the energy along a less that along c is made of −0.305 from spin–orbit coupling in second variation with smearing, −0.043 from removing the smearing and −0.032 from the dipolar fields between the atoms (without a sample's shape). Half the change in each element's spin–orbit energy is Mo −0.198, Co −0.121, Ga +0.014. That splits what two elements cause together equally between them, and would add up to the first part if second order were exact.", "Orbital moments are means over a site's atoms, projected on orthogonalised (Löwdin) atomic orbitals, in second variation, and positive where parallel to the atom's spin.", "As a magnet it has no easy axis, and so no magnetic hardness.", "The dipolar part is summed over the spin density of the run without spin–orbit coupling. It leaves out each atom's field on itself, taking an atom to be all the points that lie nearest to it. With touching spheres as the atoms, it would be −0.031 meV per magnetic atom, in place of −0.032.", "In its projected form, r²SCAN sees the spin density only along the direction that is being tested, so a tilt of the spins away from that direction has no exchange field. Symmetry lets the spins cant when they lie along some of these directions. The projected form leaves out the energy of that canting, which can exceed the whole anisotropy, and reverse its sign.", "The finest k-mesh has 8,640 points. The directions' energies are summed on it by tetrahedra, which have no smearing but converge more slowly with the k-mesh. The density, the spin and orbital moments and the elements' shares have a Gaussian smearing of 0.1 eV. The PAW data and the cutoff, of 561 eV, are the defaults of the DFT code."]}, "run_times": {"this_property": ["r²SCAN single point (12 atoms, 320 k-points, spin-polarised): 25 s on 4 vCPUs (Intel Xeon).", "NumPy and SciPy, dipolar sum over the spin density: 5 s on 4 vCPUs (Intel Xeon).", "r²SCAN single point with force-theorem magnetic anisotropy, continued from the converged state, 2 runs (12 atoms, 320 k-points, spin-polarised): 3.0 min (2,560-point k-mesh for the non-self-consistent bands) and 6.2 min (8,640-point k-mesh for the non-self-consistent bands) on 4 vCPUs (Intel Xeon).", "Together these used 39 vCPU-minutes."]}}